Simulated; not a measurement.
{"formula": "Li2CdSiS4", "space_group": "Pmn2_1", "property": "surface energy and band edges", "of": {"face": "(1 2 0)", "termination": "Li, with S at 0.11 Å, Cd at 0.39 Å, half a plane of S at 0.52 Å and S at 1.49 Å beneath it as cut"}, "method": {"name": "r²SCAN on a slab, with HSE06 for the band edges that are marked so", "program": "dft", "known_error": "In our tests on ten faces, ionisation energies were on average 0.4 eV off in HSE06 and 0.8 in r²SCAN, and up to 1.1 and 1.7 too low (MgO), and seven faces' affinities 0.3 and 0.4 eV off on average, and up to 0.9 and 1.2; the surface energy is untested."}, "notes": ["The band edges are the crystal's own, and leave out the face's states in the gap.", "The cut isn't flat, but goes round some atoms.", "The cut breaks 7.5 Li–S (2.43 to 2.45 Å) and 1.9 Cd–S (2.57 Å) bonds per nm², for the two new faces together.", "The slab is bare and stoichiometric. A learned potential (PET-OMat) chose its cut and starting positions, from which r²SCAN relaxed it, with its middle held. A reconstruction may have been missed.", "The remaining notes are on the crystal's structure and ground state.", "The gap in r²SCAN is typically 20 to 30% too narrow, by our tests."], "values": {"surface_energy_J_per_m2": 0.33, "ionisation_energy_eV": 6.13, "electron_affinity_eV": 2.91, "ionisation_energy_hse06_eV": 6.58, "electron_affinity_hse06_eV": 2.72, "gap_at_face_eV": 3.09, "filled_surface_states_above_valence_top_eV": 0.14, "tensile_surface_stress_averaged_over_directions_N_per_m": 0.1, "outer_atoms_move_out_from_slab_middle_A": {"Li": -0.28}}, "structure": {"cell": {"a": 7.662, "b": 6.801, "c": 6.342}, "sites": [["Li", "4b", 0.2457, 0.1702, 0], ["Cd", "2a", 0, 0.3554, 0.4998], ["Si", "2a", 0, 0.6756, 1.0006], ["S", "2a", 0, 0.3761, 0.903], ["S", "2a", 0, 0.6947, 0.3361], ["S", "4b", 0.223, 0.8282, 0.8825]], "relaxed_in": "r²SCAN", "starting_structure": "a calculated one from the Open Quantum Materials Database", "slab": {"atoms": 96, "thickness_A": 18.6, "surface_cell": {"a": 6.34, "b": 16.77, "gamma": 90.0}}}, "ground_state": {"method": "r²SCAN", "program": "dft", "energy_above_hull_meV_per_atom": 0, "magnetic_order": "none"}, "run_times": {"this_property": ["The learned potential PET-OMat, first guess at the structure, which DFT may not use (16 atoms): 10 s on 4 vCPUs (AMD EPYC).", "The learned potential PET-OMat, screening and relaxations of candidate slabs, 3 runs (at most 128 atoms): from 65 s (1 face) to 9.6 min (13 faces) on 16 vCPUs, summing to 12 min.", "r²SCAN relaxation in a fixed cell, 6 runs (cell with vacuum): from 11 s (32 atoms, 9 k-points, 5 steps) to 40 s (96 atoms, 3 k-points, 5 steps) on 16 vCPUs (AMD EPYC), summing to 2.2 min.", "r²SCAN single point, 6 runs: from 15 s (16 atoms, 40 k-points) to 36 s (32 atoms, 12 k-points, cell with vacuum) on 4 vCPUs (AMD EPYC), summing to 2.1 min.", "r²SCAN single point, 6 runs (cell with vacuum): from 12 s (48 atoms, 8 k-points) to 53 s (96 atoms, 8 k-points) on 16 vCPUs (AMD EPYC), summing to 2.4 min.", "r²SCAN single point with band energies, 3 runs (cell with vacuum): from 34 s (48 atoms, 12 k-points, bands at 16 k-points) to 2.5 min (96 atoms, 8 k-points, bands at 14 k-points) on 16 vCPUs, summing to 4.2 min.", "r²SCAN single point with band energies, 2 runs (16 atoms, bands at 1 k-point): 9 s (3×3×3 k-mesh) and 12 s (36 k-points) on 4 vCPUs (AMD EPYC).", "HSE06 single point with band energies (16 atoms, 3×3×3 k-mesh, bands at 2 k-points): 15 s on 16 vCPUs (AMD EPYC).", "HSE06 single point, 3 runs (cell with vacuum): from 24 s (32 atoms, 4 k-points) to 61 s (64 atoms, 2 k-points) on 16 vCPUs (AMD EPYC), summing to 2.4 min.", "Together these used 6.5 vCPU-hours.", "These runs were for 3 cuts of its faces together."]}}